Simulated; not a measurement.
{"conductor": "CuAl2 (θ phase)", "grain_boundary": "asymmetric 45° boundary (-2 0 1)/(-9 1 2)", "series": ["Asymmetric high-angle grain boundaries in CuAl2 (θ phase)"], "method_of_the_energies": "Plane-wave PAW DFT in our DFT code, at 0 K, without vibrations or spin–orbit coupling. The periodic cell has 282 atoms, and two boundaries about 15 Å apart, which an inversion makes alike. r²SCAN relaxed its atoms (to 0.015 eV/Å, on a coarser mesh, and without the program's test for saddles) and its third vector. The energies are single points on a mesh of 72 k-points in the whole zone, in 2 layers along the normal, with a Gaussian smearing of 0.15 eV extrapolated to none, and with the search for lower electronic states on. Those in PBEsol and RPBE are on r²SCAN's structures, scaled evenly to each method's own bulk volume. The plane waves fade out smoothly around 450 eV in r²SCAN, 450 eV in PBEsol and 450 eV in RPBE. The boundary's energy is the excess over the perfect crystal, strained as each grain is, on the same k-points in the plane, so that much of their error cancels.", "method_of_the_resistance": "Landauer transmission at zero bias between two semi-infinite perfect crystals, from plane-wave PAW DFT in our DFT code, in r²SCAN, PBEsol and LAK (the meta-GGA of Lebeda, Aschebrock and Kümmel), all on one structure. The junction's potential comes from a slab of 427 atoms, with about 15 Å or more of each crystal, k-points that span 38 Å or more, a Gaussian smearing of 0.1 eV and no search for lower electronic states. Each crystal's potential comes from a bulk run of its own. The plane waves fade out smoothly around 450 eV in r²SCAN, 360 eV in PBEsol and 570 eV in LAK. The conductance per area, G, is averaged over the electrons' energies at 300 K, with the atoms at rest, and is summed over 42 inequivalent k-points in r²SCAN, on a fixed mesh of 10×8. With G₁ and G₂ the perfect crystals' ballistic conductances, the specific resistance is 1/G − (1/G₁ + 1/G₂)/2, a formula that takes the arriving electrons' directions to be randomised. 1 fΩ m² is 10⁻¹⁵ Ω m². The junction is one boundary of the periodic cell, cut midway to the next on each side, and not relaxed again. The program's second, refined self-consistent run was left out.", "structure_found_by": "Learned potentials only proposed the structures. 4 independent searches, and one more from their best, made 13,693 trials on the learned NEP89 and PET-MAD-XS, many with annealing, that varied the grains' slide and the boundary's number of atoms, and exchanged unlike atoms, at the crystal's own composition. The learned PET-MAD ranked the best, and another learned potential annealed the lowest again. r²SCAN relaxed 19 candidates, and this is the lowest that ended soundly, as the relaxation's mesh ranked them. No larger repeat was tried, and the search kept the boundary to a layer about 10 Å thick.", "tests": "These tests began from our usual meshes, which have a single layer of k-points along the normal. We tested one randomly drawn high-angle boundary in each of nine conductors, in r²SCAN. Grains about 1.7 times as thick changed the energy by at most 3%. Outside MoSi2, they changed the resistance by 4% in Cu and by under 2% in the rest. In six, 18 Å of each crystal in place of 11, and a finer sum over k-points, each changed the resistance by under 1%. MoSi2's changed by 7% with a longer slab and by 2% with a finer sum. Searches twice as long, from other seeds, changed the energy by at most 1.9% for eight boundaries in elemental metals and eight in compounds, but two of their resistances by 5 and 9%. For one boundary each in CoAl, RhAl, IrAl, NiSi and NiSi2, 22 Å of each crystal in place of 15 changed the resistance by at most 0.4%, though a crystal's potential had strayed by up to 0.5 eV. On 15 ordered grain boundaries in 11 conductors, 25 Å of each crystal in the slab changed the resistance by at most 0.5%. As a second code, SIESTA with TBtrans repeated 21 of our smaller general boundaries and faults in PBEsol, on the same structures and by the same formula. Of those, 9 had guests, and all were drawn at random. Our DFT code's whole resistance differed from SIESTA's by a median 0.9%, and by at most 19%.", "lab_check": "We found no usable measurement of the resistance of a boundary or fault in such a compound. On elemental metals' clean boundaries this method missed its lab check, as in earlier studies, since real polycrystals resisted up to several times as much. These energies haven't been compared with measurements.", "geometry": {"chosen": "At random, from the boundaries with unlike planes on the two sides that fit a small periodic cell, are turned by over 15° and lie over 10° from a symmetric one. It stands for a general boundary, but isn't a draw from a real film's.", "lower grain": {"plane": "(-2 0 1)", "along_x": "[0 -1 0]"}, "upper grain": {"plane": "(-9 1 2)", "along_x": "[-1 -3 -3]"}, "disorientation_deg": 45, "that_smallest_equivalent_rotation's_axis_from_the_boundary's_normal_deg": 23, "largest_strain_of_either_grain_in_the_plane_percent": 0.66, "r²SCAN_lattice_constants_A": [6.001, 6.001, 4.8]}, "energy_J_m2": {"r²SCAN": 0.48, "PBEsol": 0.49, "RPBE": 0.41}, "resistance": {"r²SCAN": {"specific_resistance_fOhm_m2": 0.925, "conductance_per_fOhm_m2": 0.5009, "perfect_crystal's_ballistic_conductance_per_fOhm_m2": {"lower grain": 0.938, "upper grain": 0.928}, "percent_of_channels_reflected": {"lower grain": 46.6, "upper grain": 46.0}, "percent_that_must_reflect_for_want_of_a_channel_at_the_same_wavevector_of_this_cell": {"lower grain": 5.0, "upper grain": 4.0}, "change_in_the_resistance_on_every_other_k_point_percent": 3.8}, "PBEsol": {"specific_resistance_fOhm_m2": 0.859, "conductance_per_fOhm_m2": 0.53, "perfect_crystal's_ballistic_conductance_per_fOhm_m2": {"lower grain": 0.979, "upper grain": 0.967}, "percent_of_channels_reflected": {"lower grain": 45.9, "upper grain": 45.2}, "percent_that_must_reflect_for_want_of_a_channel_at_the_same_wavevector_of_this_cell": {"lower grain": 5.0, "upper grain": 4.0}, "change_in_the_resistance_on_every_other_k_point_percent": 3.2}, "LAK": {"specific_resistance_fOhm_m2": 0.957, "conductance_per_fOhm_m2": 0.4878, "perfect_crystal's_ballistic_conductance_per_fOhm_m2": {"lower grain": 0.92, "upper grain": 0.91}, "percent_of_channels_reflected": {"lower grain": 47.0, "upper grain": 46.4}, "percent_that_must_reflect_for_want_of_a_channel_at_the_same_wavevector_of_this_cell": {"lower grain": 5.0, "upper grain": 4.0}, "change_in_the_resistance_on_every_other_k_point_percent": 3.7}}, "its_range_across_methods_as_percent_of_their_mean": 10.7, "resistivity_that_one_such_boundary_across_a_line_every_10_nm_would_add_uOhm_cm": {"r²SCAN": 9.25, "PBEsol": 8.59, "LAK": 9.57}, "resistance_over_that_of_a_wall_that_scatters_every_electron_at_random": {"r²SCAN": 0.86, "PBEsol": 0.84, "LAK": 0.87}, "copper_by_the_same_methods": {"of": "the mean of six asymmetric high-angle grain boundaries", "specific_resistance_fOhm_m2": {"r²SCAN": 0.185, "PBEsol": 0.184, "LAK": 0.19}, "this_one's_over_that": {"r²SCAN": 5.0, "PBEsol": 4.7, "LAK": 5.0}}, "another_form_of_this_boundary": {"about": "In r²SCAN, the highest form on which one of the searches ended, as the relaxation's mesh ranked them.", "energy_J_m2": 0.5, "specific_resistance_fOhm_m2": 0.884}, "the_boundary": {"about": "In r²SCAN, against the perfect crystal with as many atoms. An atom is disturbed if its dozen or so nearest neighbours lie, as a root mean square, over 0.24 Å from their places on either side, where one of the wrong element counts as missing.", "repeat's_area_A2": 135.6, "excess_volume_A3_per_A2": 0.02, "disturbed_atoms_per_nm2": 42.8, "thickness_of_their_layer_A": 7.7, "change_in_pairs_within_2.96_A_per_nm2": {"Al–Al": 17.7, "Al–Cu": -6.6, "Cu–Cu": 2.2}, "shortest_distances_A": {"Al–Al": {"here": 2.6, "in_the_bulk": 2.7}, "Al–Cu": {"here": 2.4, "in_the_bulk": 2.56}, "Cu–Cu": {"here": 2.39, "in_the_bulk": 2.4}}, "roomiest_hole's_distance_to_its_atoms_A": {"here": 2.15, "in_the_bulk": 1.85}}, "structure": {"repeat_in_the_plane_A": [[11.957, 0.0, 0.0], [6.0858, 11.3402, 0.0]], "lower_crystal": {"fills_the_heights_below_A": 0.0, "vectors_A": [[-5.9785, 0.0, 0.0], [-0.1073, -11.3402, 0.0], [2.957, -3.6332, 1.2733]], "atoms_A": [["Cu", 9.032, 6.69, 0.634], ["Cu", 9.054, 8.724, 1.912], ["Al", 5.084, 6.177, -0.817], ["Al", 10.002, 8.796, -0.456], ["Al", 8.08, 6.752, -1.737], ["Al", 7.006, 8.221, 0.464]]}, "atoms_between_A": [["Al", 8.017, 2.552, 0.429], ["Al", 7.026, 8.229, 0.446], ["Al", 12.987, 8.227, 0.446], ["Al", 2.064, 2.549, 0.489], ["Cu", 15.009, 6.689, 0.631], ["Cu", 11.967, 1.018, 0.645], ["Cu", 9.038, 6.688, 0.652], ["Cu", 5.983, 1.014, 0.656], ["Al", 14.101, 10.836, 0.775], ["Al", 6.969, 5.158, 0.784], ["Al", 12.953, 5.16, 0.821], ["Al", 8.126, 10.829, 0.826], ["Al", 17.083, 10.256, 1.707], ["Al", 9.97, 4.593, 1.733], ["Al", 11.108, 10.254, 1.742], ["Al", 3.968, 4.588, 1.746], ["Cu", 15.024, 8.737, 1.876], ["Cu", 11.987, 3.066, 1.918], ["Cu", 5.994, 3.056, 1.923], ["Cu", 9.06, 8.736, 1.927], ["Al", 5.118, 7.195, 2.02], ["Al", 9.919, 1.543, 2.04], ["Al", 11.099, 7.193, 2.065], ["Al", 3.939, 1.532, 2.12], ["Al", 14.046, 6.631, 2.975], ["Al", 8.092, 6.606, 2.979], ["Al", 0.99, 0.968, 3.0], ["Al", 6.906, 0.931, 3.011], ["Cu", 15.052, 10.797, 3.113], ["Cu", 6.015, 5.12, 3.137], ["Cu", 9.088, 10.8, 3.189], ["Cu", 12.022, 5.113, 3.197], ["Al", 8.046, 3.563, 3.316], ["Al", 7.038, 9.254, 3.354], ["Al", 12.997, 9.241, 3.371], ["Al", 2.063, 3.56, 3.407], ["Al", 16.122, 8.745, 4.133], ["Al", 10.93, 3.038, 4.199], ["Al", 4.934, 3.068, 4.215], ["Al", 10.156, 8.755, 4.219], ["Cu", 8.958, 1.484, 4.409], ["Cu", 6.058, 7.145, 4.412], ["Cu", 12.036, 7.156, 4.466], ["Cu", 3.019, 1.474, 4.568], ["Al", 17.083, 11.312, 4.601], ["Al", 3.997, 5.654, 4.653], ["Al", 10.013, 5.643, 4.675], ["Al", 5.018, -0.012, 4.788], ["Al", 14.012, 10.779, 5.408], ["Al", 7.081, 5.113, 5.43], ["Al", 8.009, 10.751, 5.486], ["Al", 12.967, 5.087, 5.594], ["Al", 14.24, 7.703, 5.597], ["Al", 8.191, 7.67, 5.638], ["Al", 12.816, 1.994, 5.698], ["Cu", 8.952, 3.515, 5.721], ["Al", 6.891, 2.038, 5.724], ["Cu", 6.112, 9.138, 5.738], ["Cu", 12.112, 9.211, 5.852], ["Cu", 2.918, 3.502, 5.873], ["Al", 5.068, 4.068, 6.839], ["Al", 15.972, 9.72, 6.842], ["Al", 9.772, 1.312, 6.872], ["Al", 11.073, 6.992, 6.922], ["Al", 5.285, 6.943, 6.935], ["Al", 9.853, 9.553, 6.945], ["Cu", 17.968, 11.31, 6.964], ["Cu", 9.004, 5.675, 7.002], ["Al", 10.981, 3.902, 7.023], ["Cu", 3.037, 5.671, 7.023], ["Al", 3.933, 1.477, 7.111], ["Al", 6.235, 0.023, 7.477], ["Cu", 13.368, 7.356, 7.803], ["Cu", 6.493, 2.539, 8.124], ["Cu", 8.872, 3.327, 8.236], ["Cu", 5.957, 9.096, 8.239], ["Al", 7.989, 7.609, 8.317], ["Al", 12.536, 1.881, 8.333], ["Cu", 11.79, 9.083, 8.351], ["Al", 7.034, 5.051, 8.408], ["Al", 7.87, 10.684, 8.512], ["Al", 12.816, 5.101, 8.54], ["Al", 3.197, 3.756, 8.752], ["Al", 14.218, 9.448, 8.812], ["Cu", 10.314, 11.003, 8.947], ["Al", 8.207, 1.068, 9.178], ["Al", 15.315, 6.733, 9.249], ["Al", 16.815, 11.201, 9.297], ["Al", 9.789, 5.544, 9.335], ["Cu", 5.848, 6.959, 9.513], ["Cu", 2.722, 1.444, 9.538], ["Al", 9.84, 8.69, 9.85], ["Al", 10.643, 2.957, 9.937], ["Al", 5.189, 1.694, 10.047], ["Al", 12.316, 7.399, 10.116], ["Cu", 16.287, 8.857, 10.183], ["Cu", 13.204, 3.26, 10.24], ["Al", 5.133, 4.713, 10.404], ["Al", 12.239, 10.41, 10.533], ["Al", 7.756, 3.467, 10.581], ["Al", 6.8, 9.132, 10.617], ["Cu", 11.733, 5.057, 10.866], ["Cu", 14.804, 10.696, 10.876], ["Al", 0.649, 0.904, 11.011], ["Al", 7.756, 6.498, 11.077], ["Al", 14.242, 5.323, 11.274], ["Al", 9.325, 11.024, 11.315], ["Cu", 10.246, 6.828, 11.489], ["Cu", 7.208, 1.152, 11.526], ["Al", 14.27, 8.366, 11.686], ["Al", 3.207, 2.678, 11.763], ["Al", 9.685, 1.444, 11.91], ["Al", 4.854, 7.089, 11.927], ["Cu", 8.767, 8.649, 12.118], ["Cu", 5.741, 2.98, 12.123], ["Al", 9.662, 4.475, 12.281], ["Al", 16.747, 10.129, 12.376], ["Al", 11.276, 8.916, 12.54], ["Al", 12.233, 3.253, 12.594], ["Cu", 7.29, 10.448, 12.736], ["Cu", 4.259, 4.762, 12.791], ["Al", 5.176, 0.616, 12.943], ["Al", 12.229, 6.281, 13.031], ["Al", 6.764, 5.073, 13.134], ["Al", 13.833, 10.71, 13.258], ["Cu", 11.681, 0.901, 13.378], ["Cu", 14.751, 6.569, 13.414], ["Al", 6.741, 8.089, 13.583], ["Al", 7.686, 2.403, 13.684], ["Al", 2.231, 1.191, 13.791], ["Al", 9.285, 6.845, 13.85], ["Cu", 13.26, 8.363, 14.036], ["Cu", 10.204, 2.693, 14.052], ["Al", 14.18, 4.206, 14.217], ["Al", 9.259, 9.88, 14.282], ["Al", 15.779, 8.666, 14.418], ["Al", 4.774, 2.977, 14.512], ["Cu", 8.727, 4.497, 14.658], ["Cu", 11.781, 10.159, 14.7], ["Al", 9.662, 0.344, 14.877], ["Al", 4.751, 6.003, 14.945]], "upper_crystal": {"fills_the_heights_above_A": 14.997, "vectors_A": [[-11.957, 0.0, 0.0], [5.8712, -11.3402, 0.0], [7.442, -3.8728, 0.6382]], "atoms_A": [["Cu", 7.258, 6.288, 15.319], ["Cu", 5.788, 8.089, 15.952], ["Al", 4.769, 2.977, 14.503], ["Al", 6.724, 8.083, 13.577], ["Al", 6.754, 5.058, 13.145], ["Al", 4.739, 6.002, 14.935]]}}, "run_times": ["r²SCAN relaxation of the bulk, in our DFT code (6 atoms): 52 s on 16 vCPUs (AMD EPYC).", "r²SCAN relaxation of the two strained crystals, in our DFT code (6 atoms): 33 s on one H100.", "search for the boundary's low forms, on the learned potentials NEP89, PET-MAD-XS and PET-MAD, 5 runs: 6,976 to 7,025 s each on 32 vCPUs (AMD EPYC, Intel Xeon).", "anneals by molecular dynamics, and relaxations with a learned potential, and not DFT, 2 runs (282 to 300 atoms): 272 to 284 s each on one shared H100.", "r²SCAN relaxation of a form of the boundary, in our DFT code, 19 runs (282 to 300 atoms): 401 to 2,362 s each on 32 vCPUs (AMD EPYC, Intel Xeon).", "r²SCAN single points of the grains' perfect crystals, in our DFT code (6 atoms): 91 s on 16 vCPUs (Intel Xeon).", "r²SCAN single point of the bicrystal, in our DFT code, 2 runs (282 atoms): 92 to 99 s each on one H100.", "r²SCAN single points of the grains' perfect crystals, in our DFT code (6 atoms): 25 s on one H100.", "PBEsol relaxation of the bulk, in our DFT code (6 atoms): 36 s on 16 vCPUs (AMD EPYC).", "PBEsol single point of the bicrystal, in our DFT code (282 atoms): 62 s on one H100.", "PBEsol single points of the grains' perfect crystals, in our DFT code (6 atoms): 20 s on one H100.", "RPBE relaxation of the bulk, in our DFT code (6 atoms): 35 s on 16 vCPUs (AMD EPYC).", "RPBE single point of the bicrystal, in our DFT code (282 atoms): 64 s on one H100.", "RPBE single points of the grains' perfect crystals, in our DFT code (6 atoms): 19 s on one H100.", "r²SCAN transmission in our DFT code, 2 runs (427 to 433 atoms): 203 to 204 s each on one H100.", "PBEsol transmission in our DFT code (427 atoms): 155 s on one H100.", "LAK transmission in our DFT code (427 atoms): 560 s on one H100."]}